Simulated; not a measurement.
{"formula": "K3Cd2PuO6", "space_group": "C2/m", "property": "effective masses", "method": {"name": "r²SCAN without spin–orbit coupling or phonons, as the bare bands' conductivity masses, averaged over each edge's carriers at 300 K", "program": "The DFT code and BoltzTraP2 26.3.1"}, "notes": ["A carrier's mass is the harmonic mean over directions.", "The distance to the next band is the least at one k-point, among the states within 0.1 eV of the edge.", "The masses are averaged over magnetic domains.", "The moments are held in their order, which a real crystal may have lost at 300 K. Another order, even of nearly the same energy, can halve or double a heavy mass.", "Values are capped at 50 mₑ. A heavier mass is only rough, and the interpolation's noise can make it far too light.", "In reality an actinide's 5f bands are much changed by spin–orbit coupling and by correlation, which are left out, so the figures for any edge that is made of them are only a rough guide.", "The remaining notes are on the crystal's structure and ground state.", "A partly filled 5f shell has several states in r²SCAN, and a calculation can end in one that is up to 0.1 eV per atom above the lowest, with another gap and another ranking of the magnetic orders.", "r²SCAN puts the filled 5f levels of plutonium too high and the empty ones too low, so the real gap may be much wider than r²SCAN's, as it was by 1.5 to 2 eV in our tests of three dioxides.", "r²SCAN can choose the wrong magnetic order, or give one to a crystal that really has none."], "caution": "Some of these results are doubtful; see the notes after them.", "values": {"electron_mass_mₑ": "over 50", "electron_masses_by_direction_mₑ": {"at 2° from c": "over 50", "along b": "over 50", "at 2° from the normal to the bc plane": "over 50"}, "electron_density_of_states_mass_mₑ": 24, "effective_density_of_conduction_states_at_300_K_per_cm3": 3e+21, "distance_to_the_next_conduction_band_of_its_spin_eV": 0.42, "hole_mass_mₑ": 9.5, "hole_masses_by_direction_mₑ": {"along b": 5.2, "at 13° from [10−1]": 12, "at 8° from [101]": 25}, "hole_density_of_states_mass_mₑ": 8.1, "effective_density_of_valence_states_at_300_K_per_cm3": 5.8e+20, "distance_to_the_next_valence_band_of_its_spin_eV": 0.03}, "structure": {"cell": {"a": 5.869, "b": 10.213, "c": 6.464, "beta": 107.21}, "sites": [["K", "2a", 0, 0, 0], ["K", "4g", 0, 0.3233, 0], ["Cd", "4h", 0, 0.1665, 0.5], ["Pu", "2d", 0, 0.5, 0.5], ["O", "4i", 0.2614, 0, 0.6985], ["O", "8j", 0.2199, 0.3463, 0.6943]], "relaxed_in": "r²SCAN", "starting_structure": "a calculated one from the Alexandria database"}, "ground_state": {"method": "r²SCAN", "program": "dft", "energy_above_hull_meV_per_atom": 4, "magnetic_order": "antiferromagnetic"}, "notes_on_the_results": {"notes": ["Electrons: 130 mₑ at 2° from c, 320 along b and 1000 at 2° from the normal to the bc plane, with a harmonic mean of 250. Their density-of-states mass, with all bands and valleys, is 24.3 mₑ. At the edge's own wavevector, the next band of its spin lies 0.44 eV higher. Among the states within 0.1 eV of the edge, that vertical distance falls to about 0.42 eV.", "The gap of these bands, 1.28 eV, is well under HSE06's, 2.92, so their edges may be other states than the real ones, or have other shapes.", "The magnetic cell is twice as large as the crystal's primitive cell. That folds the bands, so the next band can be the same one, brought from another wavevector.", "The remaining notes are on the crystal's structure and ground state.", "The ground state's moments on plutonium are the spins alone, without the orbital moments that spin–orbit coupling brings. The real moments on plutonium, and their order, may be quite different, or they may vanish."], "on_the_method": {"known_error": "We have no test on magnets or on bands as narrow as its electrons' and holes', whose masses depend strongly on the functional, and whose real carriers often hop as small polarons."}}, "run_times": {"this_property": ["r²SCAN single point with band energies, 4 runs (24 atoms, 120 k-points, spin-polarised): from 5.0 min (bands at 82 k-points) to 20 min (bands at 320 k-points) on 16 vCPUs (Intel Xeon), summing to 44 min.", "BoltzTraP2, band interpolation and Boltzmann transport (24 atoms, 10 bands, 339 irreducible k-points): 5 s on 4 vCPUs (AMD EPYC).", "Together these used 12 vCPU-hours."]}}